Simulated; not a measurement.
{"guest": "Ir", "face": "Mo(110)", "about": "Ir in place of Mo, from the face inwards. That bears on whether it gathers at the face of a growing film of Mo, or is buried in it. The face was cut from the crystal with a = 3.15 Å.", "method": "Plane-wave PAW DFT in VASP 6.6.1, with its usual datasets at 450 eV. rev-vdW-DF2 made the structures, from the proposals of the learned potential PET-MAD. RPBE, BEEF-vdW and r²SCAN+rVV10 are single points on those, with all lengths scaled to each one's own lattice. The face is an ideal one, in a small cell with no other defect, and energies are electronic unless they say otherwise. The slab is Mo48, 11.1 Å thick with its lowest 16 atoms held, in a cell of 0.56 nm² by 24.6 Å. Its k-mesh is 3×3 for structures and 5×5 for energies, which are extrapolated from a Gaussian smearing of 0.2 eV, and have a dipole correction. The slab's runs have no spin, and each state was tested for a magnet from one start in rev-vdW-DF2. Against rev-vdW-DF2's, lengths are +0.9% in RPBE, +0.6% in BEEF-vdW, +0.0% in r²SCAN+rVV10. The guest is counted from solid Ir, and the atom that it replaces from solid Mo.", "search": "One Mo atom was replaced in each of 3 of its planes. At each site, PET-MAD relaxed 32 starts up to 1.5 Å off the site, and DFT the lowest one or two that stayed within 2.4 Å of it and left the other atoms on theirs. Any structure in which whole planes of the film had slid was set aside, even if lower, since these values are for the unfaulted film. The guest may be lower between the atoms, on top of the face, or where a neighbour has filled the site, none of which is sought here, and nor is any barrier.", "known_errors": ["Our check against measurements, mostly quoted ones, had only lone atoms in pure metals, with no halogen and only two on a lattice site. It added the interstitials' zero-point energies. For the deepest H's energy against the enthalpy of solution in the bulk, in 14 cases (H), rev-vdW-DF2 was off by a mean 0.11 eV (24% of their mean size), and by 21% in the changes between them, which met our mark. The first figure is 42% in RPBE, 52% in BEEF-vdW and 23% in r²SCAN+rVV10. For the face's state against the deepest, beside the enthalpy of segregation, in 15 cases (C, S, Si and H), rev-vdW-DF2 was off by a mean 0.29 eV (23% of their mean size), and by 56% in the changes between them, which missed our mark. The first figure is 25% in RPBE, 25% in BEEF-vdW and 30% in r²SCAN+rVV10. Those on a lattice site were off by 0.70 eV (50%) and 0.75 eV (79%), against measurements that we had marked beforehand as weak.", "In random samples, the differences between a case's states and tops moved by a mean 0.01 eV (1% of their mean size) and at most 0.10 eV, in 174 cases, with two more k-points each way in rev-vdW-DF2. Lone atoms' formation energies then moved by a mean 0.01 eV (1% of their mean size) and at most 0.14 eV, in 171 cases. The Bader charges' grid wasn't tested.", "Our DFT code, a second code with its own datasets, differed on the energies between states and tops by a mean 0.02 eV (1% of their mean size) and at most 0.14 eV, in 122 cases, and in r²SCAN+rVV10 by a mean 0.02 eV (1% of their mean size) and at most 0.15 eV, in 122 cases. It didn't repeat the formation energies.", "On lattice sites, a larger slab moved those differences in rev-vdW-DF2 by a mean 0.11 eV (13% of their mean size) and at most 0.53 eV, in 18 cases, and the formation energies by a mean 0.09 eV (5% of their mean size) and at most 0.59 eV, in 20 cases.", "Between the atoms, a larger slab moved those differences in rev-vdW-DF2 by a mean 0.08 eV (4% of their mean size) and at most 0.37 eV, in 9 cases, and the formation energies by a mean 0.05 eV (4% of their mean size) and at most 0.20 eV, in 9 cases.", "With three times the starts, on the same potential, 1 of 119 states and 1 of 15 tops were new or over 0.05 eV lower."], "sites": [{"site_under_the_outermost_atoms_Å": 0.0, "the_guest_lies": "in the site", "formation_energy_eV": {"rev-vdW-DF2": -0.51, "RPBE": -0.57, "BEEF-vdW": -0.57, "r²SCAN+rVV10": -0.59, "range": "0.08 eV, 14% of their mean size", "signs": "agree"}, "energy_over_that_at_4.4_Å_eV": {"rev-vdW-DF2": -0.84, "RPBE": -0.89, "BEEF-vdW": -0.89, "r²SCAN+rVV10": -0.89, "range": "0.05 eV, 6% of their mean size", "signs": "agree"}, "in_rev-vdW-DF2": {"move_off_the_site_Å": 0.09, "height_over_the_clean_face's_outermost_atoms_Å": -0.09, "nearest_neighbours_Å": {"Mo": [2.63, 2.63, 2.77, 2.77, 2.77, 2.77, 2.99, 2.99, 3.13, 3.13]}, "bader_charge_e": -1.13, "largest_move_of_a_film_atom_Å": 0.06, "it_and_its_neighbours_Å": "Ir 0.00 0.00 -0.09; Mo -1.32 0.93 -2.17; Mo 1.32 -0.93 -2.17; Mo 0.01 2.76 0.02; Mo 2.61 0.93 0.02; Mo -2.60 -0.93 0.02; Mo -0.01 -2.77 0.02; Mo 1.27 1.80 -2.11; Mo -1.27 -1.80 -2.11; Mo -2.55 1.80 0.00; Mo 2.55 -1.81 0.00"}}, {"site_under_the_outermost_atoms_Å": 2.1, "the_guest_lies": "in the site", "formation_energy_eV": {"rev-vdW-DF2": 0.37, "RPBE": 0.38, "BEEF-vdW": 0.38, "r²SCAN+rVV10": 0.37, "range": "0.01 eV, 3% of their mean size", "signs": "agree"}, "energy_over_that_at_4.4_Å_eV": {"rev-vdW-DF2": 0.04, "RPBE": 0.06, "BEEF-vdW": 0.05, "r²SCAN+rVV10": 0.06, "range": "0.02 eV, of values near zero", "signs": "agree"}, "in_rev-vdW-DF2": {"move_off_the_site_Å": 0.02, "height_over_the_clean_face's_outermost_atoms_Å": -2.15, "nearest_neighbours_Å": {"Mo": [2.75, 2.75, 2.76, 2.76, 2.76, 2.76, 2.77, 2.77, 2.99, 2.99, 3.08, 3.08, 3.11, 3.11]}, "bader_charge_e": -1.15, "largest_move_of_a_film_atom_Å": 0.11, "it_and_its_neighbours_Å": "Ir 0.00 0.00 -2.15; Mo -1.30 0.92 -4.40; Mo 1.30 -0.92 -4.40; Mo 0.00 2.75 -2.12; Mo 2.60 0.92 -2.12; Mo -2.60 -0.92 -2.12; Mo 0.00 -2.76 -2.12; Mo -1.34 0.95 0.08; Mo 1.34 -0.95 0.08; Mo 1.25 1.76 -0.08; Mo -1.25 -1.76 -0.08; Mo -2.51 1.78 -2.13; Mo 2.51 -1.78 -2.13; Mo 1.27 1.80 -4.34; Mo -1.27 -1.80 -4.34"}}, {"site_under_the_outermost_atoms_Å": 4.4, "the_guest_lies": "in the site", "formation_energy_eV": {"rev-vdW-DF2": 0.32, "RPBE": 0.32, "BEEF-vdW": 0.32, "r²SCAN+rVV10": 0.31, "range": "0.01 eV, 3% of their mean size", "signs": "agree"}, "in_rev-vdW-DF2": {"move_off_the_site_Å": 0.01, "height_over_the_clean_face's_outermost_atoms_Å": -4.38, "nearest_neighbours_Å": {"Mo": [2.76, 2.76, 2.77, 2.77, 2.77, 2.77, 2.78, 2.78, 3.1, 3.1, 3.11, 3.11, 3.11, 3.11]}, "bader_charge_e": -1.21, "largest_move_of_a_film_atom_Å": 0.05, "it_and_its_neighbours_Å": "Ir 0.00 0.00 -4.38; Mo -1.31 0.92 -6.62; Mo 1.31 -0.92 -6.62; Mo 0.00 2.77 -4.37; Mo 2.61 0.92 -4.37; Mo -2.61 -0.92 -4.37; Mo 0.00 -2.77 -4.37; Mo -1.30 0.92 -2.10; Mo 1.30 -0.92 -2.10; Mo 2.53 -1.79 -4.38; Mo -2.53 1.79 -4.38; Mo 1.27 1.80 -6.57; Mo -1.27 -1.80 -6.57; Mo 1.27 1.79 -2.17; Mo -1.27 -1.79 -2.17"}}], "run_times": ["rev-vdW-DF2 single points on a crystal at several volumes in VASP, 2 runs (1 atoms): 353 to 359 s each on 16 vCPUs (AMD EPYC).", "RPBE single points on a crystal at several volumes in VASP, 2 runs (1 atoms): 25 to 35 s each on 16 vCPUs (AMD EPYC).", "BEEF-vdW single points on a crystal at several volumes in VASP, 2 runs (1 atoms): 226 to 420 s each on 16 vCPUs (AMD EPYC, Intel Xeon).", "r²SCAN+rVV10 single points on a crystal at several volumes in VASP, 2 runs (1 atoms): 80 to 94 s each on 16 vCPUs (AMD EPYC).", "a search with the learned potential PET-MAD, 4 runs (48 atoms): 31 to 61 s each on 16 vCPUs (AMD EPYC, Intel Xeon).", "rev-vdW-DF2 relaxation of a slab in VASP, with the learned potential PET-MAD choosing the steps, 5 runs (48 atoms): 849 to 1,566 s each on 16 vCPUs (AMD EPYC, Intel Xeon).", "rev-vdW-DF2 single point on a slab in VASP, with Bader's charges by critic2, 4 runs (48 atoms): 661 to 1,189 s each on 16 vCPUs (AMD EPYC, Intel Xeon).", "RPBE, BEEF-vdW and r²SCAN+rVV10 single points on a slab in VASP, 4 runs (48 atoms): 3,412 to 4,160 s each on 16 vCPUs (AMD EPYC, Intel Xeon).", "rev-vdW-DF2 test for spin in VASP, 4 runs (48 atoms): 1,534 to 1,898 s each on 16 vCPUs (AMD EPYC)."]}